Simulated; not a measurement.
{"film": "amorphous In–Ga oxide (In:Ga = 1:5)", "defect": "one added H", "method": "Plane-wave PAW DFT in VASP 6.6.1, with the potentials In_d, Ga_d_GW, Zn, O and H, at 450 eV, in a periodic amorphous cell of about 72 metal atoms, made self-consistent at the one k-point (¼, ¼, ¼). Each run begins with a rough one in PBEsol, which in a charged cell gives a BRMIX warning, as it starts from neutral atoms. Every run is a single point at a structure that r²SCAN relaxed in our DFT code, in a cell that a learned potential had quenched. A defect's structure is a minimum from a search about one site. It needn't be the lowest there, nor its charge the stable one. The cell has one defect for about 100 O, and a uniform background cancels any charge. Its O are matched to the perfect film's by the least movement, which also names any vacant site, and a distance from the defect is from the nearest of that site and its H. r²SCAN and LAK are meta-GGAs, and HSE06 is a screened hybrid. A shift is a core electron's binding energy, as XPS sees it, less its element's mean in the perfect cell. An initial-state shift has no hole, and is that of the depth of r²SCAN's 1s level, for the metals too. A shift with the hole comes from the cost in total energy of taking an electron from one atom's O 1s, In 3d, Ga 2p or Zn 2p shell and out of the cell, while the valence electrons relax, without spin, and the atoms and the other core electrons are held. That cost less the 1s level's depth is set against its mean over eight O, or two atoms of that metal, drawn at random from the perfect cell, and the difference is added to the initial-state shift. A defect's cell is aligned with the perfect one on the levels of the half of the atoms that lie furthest from the defect. The atoms described are any hydroxyl's O, the nearest metal to any H on metal and, where electrons are trapped, the nearby metal or pair of metals whose spheres gain most s electrons in r²SCAN. Beside an H, those must also match the metals that hold the electrons in our DFT code. If that leaves no O or no metal, the most changed one is added, which is that within 4 Å whose 1s level the defect moves most, up or down. In, Ga and Zn count as bonded to O within 2.65, 2.35 and 2.5 Å, and to H within 2.45, 2.2 and 2.25, and H to O within 1.3.", "film's_making": "The film is modelled by 8 cubic, periodic and stoichiometric cells of 180 atoms, with no surface and no hydrogen of their own. A learned potential cooled each from a melt, at 10 K/ps from 1,900 to 700 K, at no pressure. r²SCAN relaxed the cells to zero pressure, though a cube keeps a shear stress of about 1 GPa, and aged them: it put a vacancy (neutral, and +2) or a proton at each O, or a hydride beside each metal atom, relaxed, undid that and relaxed again, and kept any form that was over 0.04 eV lower with no O–O or metal–metal bond. A wider search can still find lower ones. A sputtered or ALD film isn't made so, and its structure may differ.", "known_errors": "An initial-state shift can have the wrong sign beside a defect: in our first 450 or so defects, r²SCAN's hole added 0.4 to 1.0 eV at a hydroxyl, and took 0.3 to 1.0 eV from a metal with trapped electrons, 0.2 ± 0.1 from a hydride's metal and 0.1 ± 0.2 from an O beside a vacancy. Beside a charged defect that was alone, with no free carriers, the shifts would be roughly 0.2 eV higher for each positive charge and lower for each negative one, which can be 100% of them, and that isn't added. The few drawn atoms leave the zero of the shifts with a hole unsure by about 0.04 eV, or 8% of a shift of 0.5 eV. In five defects' cells, a cutoff of 600 eV or four k-points moved r²SCAN's shifts by at most 0.01 eV, or 2% of their mean size. Between gases, such shifts were within about 5% of those of PySCF with all electrons, though each metal had only two or three gases. No larger cell was tried, and no second code has repeated a film.", "lab_check": "Against hydroxyls' measured O 1s shifts in eight crystalline hydroxides and oxyhydroxides, r²SCAN's were 14% (0.16 eV) off on average, mostly too small, which passes our bar of 25%. LAK's and HSE06's were 12% off. In amorphous InGaZnO₄, ZnGa₂O₄ and ZnAl₂O₄, seven separations of O 1s from a metal's line, less the same in that metal's own oxide, were 92% (0.23 eV) off in r²SCAN, which misses that bar, though the sources themselves scatter by 0.1 to 0.3 eV. The shifts of metal–metal bonds in GaSe and InSe had the right sign and were 33% too small, but are too few for a test. No shift at a vacancy or a hydride was checked.", "series": "XPS shifts: added H atoms in amorphous In–Ga oxide (In:Ga = 1:5)", "cell": {"name": "cell 7, site 123", "atoms_with_no_defect": "In12 Ga60 O108", "side_Å": 12.94, "film's_density_g/cm³": 5.5}, "charge": "−1", "hydrogen_is": "a hydroxyl", "atoms_within_4_Å_of_the_defect_or_described_below,_by_their_numbers_in_this_cell,_xyz_in_Å": "H 180: 0.00 0.00 0.00; O 139: 0.51 0.50 0.67; O 108: -0.39 -1.16 -1.24; In 1: 2.54 0.17 0.03; O 123: 0.72 1.49 -1.94; Ga 36: -2.08 -1.44 -0.45; Ga 18: -0.18 2.01 1.66; O 97: -2.56 0.36 -0.97; O 114: -1.82 -1.75 1.46; In 0: -0.74 0.22 -2.88; O 163: 2.28 -1.79 -1.00; O 128: 2.26 -1.30 1.78; Ga 28: 0.72 -2.52 -1.77; O 125: -1.99 2.09 1.46; Ga 24: -2.54 2.13 -0.25; Ga 15: 0.46 3.16 -1.20; O 171: 0.26 1.13 3.22; Ga 51: 1.41 -0.30 3.16; O 119: 0.71 3.35 0.73; Ga 65: 1.95 -2.97 0.74; O 82: 2.96 1.78 1.30; O 88: -1.38 3.35 -1.05; O 170: 3.34 0.49 -1.94; O 104: 0.78 -3.85 -0.43; In 6: -3.61 -2.93 -1.98", "about_this_form": ["Its H is bonded as at charge +1, and metals nearby trap the two further electrons. Except in Ga-rich films with no In, such forms nearly always lie over their site's form at +1 in HSE06, even with the Fermi level at the conduction edge."], "atoms": [{"line": "O 1s of atom 139", "is": "a hydroxyl's O", "neighbours_(and_how_many_O_each_metal_has)": "Ga at 1.93 Å (4 O), In at 2.16 Å (6 O); H at 0.979 Å", "from_the_defect_Å": 0.98, "in_the_perfect_film": "Ga at 1.84 Å (4 O), Ga at 1.92 Å (4 O), In at 2.15 Å (6 O)", "moved_from_there_Å": 0.42, "initial-state_shift_in_r²SCAN_eV": 0.34, "of_which_the_change_from_the_perfect_film_eV": 0.46, "shift_with_the_hole_eV": {"r²SCAN": 0.87, "LAK": 1.02, "HSE06": 0.89}}, {"line": "Ga 2p of atom 36", "is": "a metal with a share of the trapped electrons", "neighbours": "O at 1.89, 1.94 and 1.95 Å; nearest metal In at 2.62 Å", "from_the_defect_Å": 2.57, "in_the_perfect_film": "O at 1.84, 1.85, 1.86 and 1.87 Å; nearest metal Ga at 3.15 Å", "moved_from_there_Å": 1.27, "s_electrons_gained_in_r²SCAN": 0.14, "initial-state_shift_in_r²SCAN_eV": 0.17, "of_which_the_change_from_the_perfect_film_eV": -0.08, "shift_with_the_hole_eV": {"r²SCAN": -0.38, "LAK": -0.43, "HSE06": -0.42}}, {"line": "In 3d of atom 6", "is": "a metal with a share of the trapped electrons", "neighbours": "O at 2.10, 2.12, 2.15 and 2.24 Å; nearest metal Ga at 2.62 Å", "from_the_defect_Å": 5.06, "in_the_perfect_film": "O at 2.01, 2.04, 2.05 and 2.07 Å; nearest metal Ga at 3.34 Å", "moved_from_there_Å": 0.28, "s_electrons_gained_in_r²SCAN": 0.07, "initial-state_shift_in_r²SCAN_eV": -0.18, "of_which_the_change_from_the_perfect_film_eV": -0.49, "shift_with_the_hole_eV": {"r²SCAN": -0.61, "LAK": -0.68, "HSE06": -0.67}}], "other_atoms_within_4_Å": {"columns": "the atom (and its neighbours), its distance from the defect in Å, its initial-state shift in r²SCAN, and the change in that from the perfect film, in eV", "rows": ["O 108 (InGa2) 1.74 0.18 -0.09", "In 1 (6 O) 2.55 0.18 -0.08", "O 123 (InGa2, was In2Ga2) 2.55 -0.41 -0.44", "Ga 18 (4 O) 2.61 0.20 0.16", "O 97 (InGa3, was Ga3) 2.76 0.17 -0.11", "O 114 (InGa2) 2.91 0.64 -0.18", "In 0 (6 O, was 5 O) 2.98 -0.21 -0.12", "O 163 (InGa3) 3.06 0.66 -0.14", "O 128 (In2Ga2) 3.15 0.66 0.17", "Ga 28 (4 O) 3.16 0.36 -0.11", "O 125 (Ga3) 3.23 -0.15 0.05", "Ga 24 (4 O) 3.33 -0.08 0.04", "Ga 15 (5 O) 3.41 0.04 -0.13", "O 171 (Ga3) 3.42 0.49 0.17", "Ga 51 (4 O) 3.47 0.76 0.14", "O 119 (Ga3) 3.50 0.20 0.02", "Ga 65 (5 O) 3.63 0.79 0.02", "O 82 (In2Ga) 3.69 -0.10 -0.02", "O 88 (Ga3) 3.77 0.16 -0.10", "O 170 (InGa2) 3.89 0.26 0.11", "O 104 (Ga3) 3.95 0.52 0.00"]}, "initial-state_shifts_in_r²SCAN_of_the_cell's_107_O_other_than_a_hydroxyl's": {"mean_change_from_the_perfect_film_of_the_13_within_4_Å_eV": -0.04, "greatest_eV": {"here": 1.05, "at_the_same_sites_in_the_perfect_film": 1.1}, "number_over_+0.8_eV": {"here": 3, "at_the_same_sites_in_the_perfect_film": 4}}, "rough_addition_to_the_shifts_beside_the_defect_if_it_were_alone,_with_no_background_or_free_carriers,_as_a_point_charge_in_the_film's_calculated_static_permittivity_eV": -0.23, "mean_seconds_for_one_hole_on_16_vCPUs,_with_the_last_two_starting_from_r²SCAN's_orbitals": {"the start in PBEsol": 309, "r²SCAN": 490, "LAK": 597, "HSE06": 2904}, "run_times": ["r²SCAN ground state, with core levels and field gradients, in VASP, 2 runs (180 to 181 atoms): 568 to 830 s each on 16 vCPUs (AMD EPYC, Intel Xeon).", "single points with a core hole in r²SCAN, then LAK, then HSE06, in VASP, 3 runs (181 atoms): 4,036 to 4,704 s each on 16 vCPUs (AMD EPYC).", "LAK ground state, with core levels and field gradients, in VASP (181 atoms): 1,169 s on 16 vCPUs (AMD EPYC).", "HSE06 ground state, with core levels and field gradients, in VASP (181 atoms): 2,644 s on 16 vCPUs (Intel Xeon)."]}